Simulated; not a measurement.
{"material": "amorphous SiO₂/largely crystalline HfO₂ with an oxide layer of 50% Ba and 50% Tl, at 10.9×10¹⁴ cations/cm²", "family": "thinner and thicker dipole layers between amorphous silica and largely crystalline hafnia", "design": {"dopant": "Tl", "codopant": "Ba", "share": 50, "cations": 12}, "added_cations_1e14_per_cm2": {"Ba": 5.44, "Tl": 5.44}, "method": "Learned potentials made this structure. NEP89 quenched the two films, and PET-MAD relaxed them, and then, with every mass set to 25 u, melted the middle of the stack at 5000 K, held it at 3200 K for 4.5 ps, cooled it to 1400 K in 9 ps and then to 100 K, and relaxed it. r²SCAN at 500 eV (PAW, Γ point, dipole correction) then relaxed it for up to 12 steps, towards 0.12 eV/Å. Atoms tagged 0 stayed where the potentials put them, and those tagged 2 moved as one body. The undoped stacks' and crystalline oxides' values were calculated beforehand in the DFT code, with the same PAW files. A threshold shift is the vacuum step of a blank, which is the same stack with a layer of HfO₂, less this stack's. The blank's layer has as many cations as this one. What HSE06 adds to the blank is taken from a blank with eight. No cell was tested for whether bonds still join the silica to the hafnia.", "check_against_measurements": "At this dose the method failed its check. With La, Al and Y, mean shifts from the blank were 0.37 V off, where predicting no shift gives 0.29, though the three came out in the measured order. From the stack with no layer, which wasn't the check's zero, they were 0.20 V off. The measured values were interpolated or scaled from other doses, and the other elements and quantities are unchecked at this one. No measured shift was compared for Ba. No measured shift was compared for Tl.", "limits": "There is no silicon channel, gate metal or fixed charge, and the layer was put at the interface by hand. The potentials have no explicit long-range electrostatics. PET-MAD's energies favour large dipoles more than r²SCAN's do, so it probably exaggerates differences between layers. The slab's free faces can set its gap. The melt's height is fixed by an assumed volume for each oxide, which the added thickness mostly repeats.", "note": "This is one small glass. Its step scatters from glass to glass by 0.6 to 1.2 V, depending on the layer, so only the mean of many is a prediction. A state's shares are as the DFT code divides it among the atoms, and another division would give other shares.", "zero_of_the_shifts": "The blank only adds HfO₂ to HfO₂, which should shift nothing, yet its vacuum step lies 0.41 ± 0.05 V from that of the stack with no layer, for an unknown cause. So the zero of these shifts is unsure by about that much, and those from the blank were mostly more negative than the measured ones.", "threshold_shift_of_all_cells_V": {"mean": -1.543, "standard_error": 0.081, "cells": 124, "mean_from_the_stack_with_no_layer": -1.138}, "r2SCAN": {"vacuum_step_hafnia_less_silica_eV": 1.025, "slab_gap_eV": 2.422, "highest_filled_state_shares": {"Si": 0.0, "O": 0.95, "Hf": 0.04, "Tl": 0.0, "Ba": 0.0}, "lowest_empty_state_shares": {"Si": 0.01, "O": 0.29, "Hf": 0.03, "Tl": 0.62, "Ba": 0.05}, "threshold_shift_V": -2.868, "largest_force_left_eV_per_angstrom": 0.084, "dopants": {"Ba": {"effective_coordination_number": 5.54, "oxygen_bond_angstrom": 2.667, "share_of_its_oxygens_on_Si": 0.57, "share_of_its_oxygens_on_Hf": 0.43}, "Tl": {"effective_coordination_number": 2.51, "oxygen_bond_angstrom": 2.495, "share_of_its_oxygens_on_Si": 0.36, "share_of_its_oxygens_on_Hf": 0.64}}, "Si_O_Si_bridges": 44, "oxygens_on_one_Si": 8, "O_O_bonds": 0}, "structure_from_the_learned_potentials": {"cell_angstrom": [10.5, 10.5, 31.0], "elements": "Si O O O O Si O Si O O O O O O O O Si O O O O Si Si O Si Si Si Si O O O O O O O O O Si O O O Si Si O O O Si O Si Si Si Si O O Si O O O O O O O Si Si O O Si Si O Si O O Hf O O O Hf O O Hf O Hf Hf Hf O O O Hf Hf Hf O O O O O O O O O O O Hf O Hf Hf O O O Hf Hf O Hf O Hf O O O O O Hf Hf O O O O O Hf O O O O Hf Hf O Hf O O O O O O O Hf Hf Tl O Ba O O Ba Tl O Ba Tl O O Ba Tl Ba O O O Tl Tl Ba", "tags": "111110011001101000000000011101110111111111001001100110110110101100000001212111111121211212121212122122221121111111212222212221112212211122221222111111111111111111111", "positions_angstrom": [[1.834, 9.212, 12.863], [5.528, 3.485, 10.631], [7.188, 5.118, 11.858], [4.192, 10.345, 10.576], [3.162, 2.119, 10.692], [8.188, 0.898, 6.859], [1.486, 5.811, 5.21], [2.783, 0.582, 10.929], [0.284, 8.855, 12.389], [5.612, 6.841, 7.206], [10.018, 4.666, 8.469], [8.24, 3.424, 10.102], [6.362, 6.744, 13.773], [2.063, 1.444, 7.83], [8.887, 9.1, 10.404], [3.98, 1.221, 5.881], [5.26, 0.381, 6.452], [0.76, 6.857, 7.525], [5.217, 0.581, 8.052], [10.128, 4.132, 5.963], [8.543, 2.496, 7.185], [6.962, 6.324, 8.005], [1.515, 7.2, 6.119], [6.756, 0.891, 6.047], [4.861, 9.972, 9.161], [1.47, 4.874, 11.258], [9.638, 2.636, 10.541], [5.303, 1.677, 13.846], [9.312, 0.175, 5.884], [3.137, 0.211, 16.459], [0.384, 3.584, 11.074], [1.122, 5.556, 12.633], [3.102, 7.544, 6.333], [8.408, 9.931, 12.855], [3.101, 4.486, 11.453], [8.756, 1.692, 14.41], [6.303, 9.409, 9.793], [8.234, 1.07, 13.05], [1.735, 10.415, 9.919], [10.306, 1.639, 9.405], [6.598, 5.476, 9.344], [4.118, 3.226, 11.403], [1.259, 4.335, 5.923], [4.125, 8.691, 8.467], [1.452, 5.697, 9.853], [7.865, 5.227, 7.139], [2.407, 1.551, 6.2], [8.509, 7.374, 12.356], [7.673, 6.103, 13.08], [0.943, 5.465, 8.346], [9.067, 4.085, 7.218], [7.81, 9.154, 9.177], [4.454, 2.769, 12.934], [0.387, 9.993, 7.749], [9.211, 8.796, 11.985], [6.58, 1.194, 12.884], [1.448, 0.438, 5.504], [5.757, 2.232, 15.244], [0.721, 2.656, 21.788], [7.754, 7.709, 8.438], [9.116, 1.751, 11.819], [8.077, 10.421, 8.204], [6.92, 4.351, 10.475], [3.459, 9.886, 15.133], [0.643, 8.482, 5.566], [5.111, 9.277, 6.127], [0.287, 9.986, 6.126], [4.492, 8.036, 7.011], [2.027, 2.975, 5.466], [0.948, 0.635, 8.75], [1.867, 4.512, 7.426], [1.957, 9.482, 14.487], [8.437, 9.701, 24.252], [8.707, 7.907, 20.121], [4.556, 9.694, 25.738], [3.449, 2.67, 22.106], [10.034, 0.936, 21.586], [8.864, 0.541, 19.964], [6.116, 0.57, 19.828], [2.178, 6.185, 20.442], [5.964, 6.213, 22.046], [4.818, 7.957, 21.668], [0.602, 0.94, 25.349], [2.177, 9.684, 20.591], [7.322, 0.952, 23.969], [0.935, 4.456, 20.041], [8.676, 9.671, 22.132], [5.854, 0.947, 25.362], [7.371, 6.298, 20.615], [3.194, 6.185, 24.258], [3.475, 0.897, 20.144], [1.747, 9.687, 25.776], [8.69, 6.225, 22.178], [4.556, 6.189, 25.74], [3.451, 9.674, 22.144], [1.749, 6.185, 25.776], [0.975, 7.999, 20.048], [7.002, 6.201, 25.79], [1.752, 2.686, 25.775], [2.317, 6.05, 18.352], [4.606, 4.445, 23.774], [0.605, 7.938, 25.353], [4.603, 0.942, 23.777], [0.604, 4.438, 25.352], [2.201, 2.699, 20.4], [1.0, 0.836, 20.005], [4.56, 2.697, 25.731], [0.391, 3.32, 16.487], [1.983, 4.422, 17.145], [10.087, 7.943, 21.642], [3.767, 4.224, 16.42], [4.909, 0.963, 21.583], [6.077, 4.904, 19.838], [10.061, 4.413, 21.627], [9.849, 0.952, 23.765], [3.465, 4.433, 20.208], [9.854, 7.946, 23.769], [4.607, 7.937, 23.78], [9.807, 9.701, 25.723], [5.853, 4.447, 25.364], [8.44, 6.201, 24.258], [8.819, 4.887, 20.023], [7.325, 7.949, 23.972], [7.002, 2.699, 25.784], [6.999, 9.699, 25.781], [8.768, 2.702, 22.01], [4.876, 4.431, 21.627], [5.984, 9.694, 21.975], [2.076, 0.938, 23.961], [9.808, 6.196, 25.731], [2.3, 2.707, 18.33], [8.438, 2.702, 24.253], [3.192, 9.688, 24.259], [0.689, 6.203, 21.859], [7.404, 9.644, 20.5], [3.455, 8.004, 20.148], [9.851, 4.449, 23.768], [2.08, 7.936, 23.968], [7.324, 4.454, 23.973], [2.076, 4.437, 23.963], [3.441, 6.235, 22.09], [9.81, 2.697, 25.725], [5.855, 7.945, 25.367], [3.192, 2.689, 24.254], [9.802, 5.967, 18.214], [2.156, 0.269, 12.357], [7.542, 2.707, 19.645], [1.491, 5.775, 15.644], [4.323, 8.518, 15.227], [0.619, 1.052, 17.41], [10.235, 7.135, 14.896], [2.971, 8.202, 12.43], [5.509, 8.876, 12.485], [4.875, 5.974, 17.973], [0.714, 9.692, 21.965], [8.622, 5.262, 14.071], [0.122, 3.56, 14.02], [1.821, 8.065, 17.333], [3.472, 5.955, 14.107], [6.211, 7.938, 20.086], [4.364, 0.326, 14.035], [5.914, 2.712, 21.558], [7.638, 3.542, 15.844], [6.557, 8.022, 16.015], [4.567, 1.875, 17.646]]}, "structure_after_r2SCAN": {"cell_angstrom": [10.5, 10.5, 31.0], "elements": "Si O O O O Si O Si O O O O O O O O Si O O O O Si Si O Si Si Si Si O O O O O O O O O Si O O O Si Si O O O Si O Si Si Si Si O O Si O O O O O O O Si Si O O Si Si O Si O O Hf O O O Hf O O Hf O Hf Hf Hf O O O Hf Hf Hf O O O O O O O O O O O Hf O Hf Hf O O O Hf Hf O Hf O Hf O O O O O Hf Hf O O O O O Hf O O O O Hf Hf O Hf O O O O O O O Hf Hf Tl O Ba O O Ba Tl O Ba Tl O O Ba Tl Ba O O O Tl Tl Ba", "tags": "111110011001101000000000011101110111111111001001100110110110101100000001212111111121211212121212122122221121111111212222212221112212211122221222111111111111111111111", "positions_angstrom": [[1.814, 9.254, 12.841], [5.557, 3.515, 10.644], [7.303, 5.101, 11.859], [4.2, 10.339, 10.574], [3.209, 2.117, 10.645], [8.188, 0.898, 6.859], [1.486, 5.811, 5.21], [2.798, 0.592, 10.918], [0.271, 8.881, 12.376], [5.612, 6.841, 7.206], [10.018, 4.666, 8.469], [8.256, 3.428, 10.052], [6.3, 6.718, 13.712], [2.063, 1.444, 7.83], [8.881, 9.116, 10.408], [3.98, 1.221, 5.881], [5.26, 0.381, 6.452], [0.76, 6.857, 7.525], [5.217, 0.581, 8.052], [10.128, 4.132, 5.963], [8.543, 2.496, 7.185], [6.962, 6.324, 8.005], [1.515, 7.2, 6.119], [6.756, 0.891, 6.047], [4.861, 9.972, 9.161], [1.486, 4.874, 11.247], [9.645, 2.642, 10.535], [5.299, 1.688, 13.84], [9.312, 0.175, 5.884], [3.151, 0.231, 16.432], [0.395, 3.586, 11.048], [1.135, 5.58, 12.6], [3.102, 7.544, 6.333], [8.407, 9.972, 12.857], [3.108, 4.478, 11.421], [8.746, 1.751, 14.382], [6.3, 9.404, 9.776], [8.222, 1.106, 13.036], [1.769, 10.414, 9.887], [10.312, 1.641, 9.389], [6.614, 5.489, 9.35], [4.138, 3.231, 11.391], [1.259, 4.335, 5.923], [4.125, 8.691, 8.467], [1.473, 5.695, 9.834], [7.865, 5.227, 7.139], [2.407, 1.551, 6.2], [8.471, 7.419, 12.367], [7.671, 6.129, 13.093], [0.943, 5.465, 8.346], [9.067, 4.085, 7.218], [7.811, 9.154, 9.187], [4.448, 2.767, 12.916], [0.387, 9.993, 7.749], [9.197, 8.823, 12.004], [6.572, 1.218, 12.868], [1.448, 0.438, 5.504], [5.753, 2.238, 15.236], [0.777, 2.731, 21.771], [7.754, 7.709, 8.438], [9.095, 1.757, 11.784], [8.077, 10.421, 8.204], [6.958, 4.361, 10.483], [3.447, 9.913, 15.104], [0.643, 8.482, 5.566], [5.111, 9.277, 6.127], [0.287, 9.986, 6.126], [4.492, 8.036, 7.011], [2.027, 2.975, 5.466], [0.948, 0.635, 8.75], [1.867, 4.512, 7.426], [1.943, 9.53, 14.456], [8.496, 9.758, 24.225], [8.76, 7.95, 20.081], [4.616, 9.751, 25.711], [3.512, 2.726, 22.07], [10.075, 0.999, 21.568], [8.922, 0.587, 19.92], [6.158, 0.62, 19.79], [2.237, 6.225, 20.427], [6.017, 6.263, 22.035], [4.871, 8.014, 21.646], [0.662, 0.996, 25.322], [2.23, 9.748, 20.585], [7.381, 1.009, 23.942], [0.973, 4.521, 19.985], [8.736, 9.726, 22.089], [5.913, 1.004, 25.335], [7.399, 6.346, 20.607], [3.254, 6.242, 24.231], [3.521, 0.953, 20.119], [1.807, 9.744, 25.749], [8.744, 6.294, 22.145], [4.616, 6.246, 25.713], [3.52, 9.733, 22.107], [1.808, 6.241, 25.75], [1.008, 8.047, 20.002], [7.061, 6.258, 25.763], [1.811, 2.743, 25.749], [2.396, 6.091, 18.313], [4.666, 4.501, 23.748], [0.664, 7.994, 25.326], [4.662, 0.999, 23.75], [0.663, 4.494, 25.325], [2.242, 2.747, 20.393], [1.047, 0.904, 20.016], [4.619, 2.753, 25.704], [0.354, 3.278, 16.509], [1.91, 4.429, 17.168], [10.134, 8.001, 21.633], [3.633, 4.244, 16.319], [4.964, 1.015, 21.562], [6.11, 4.958, 19.811], [10.106, 4.471, 21.6], [9.909, 1.008, 23.738], [3.514, 4.475, 20.171], [9.913, 8.003, 23.742], [4.666, 7.994, 23.753], [9.866, 9.758, 25.696], [5.912, 4.504, 25.337], [8.499, 6.257, 24.231], [8.858, 4.956, 19.999], [7.384, 8.006, 23.945], [7.062, 2.755, 25.757], [7.058, 9.755, 25.754], [8.823, 2.753, 21.955], [4.921, 4.474, 21.61], [6.047, 9.75, 21.948], [2.135, 0.994, 23.934], [9.867, 6.252, 25.704], [2.304, 2.729, 18.311], [8.497, 2.758, 24.226], [3.252, 9.745, 24.232], [0.748, 6.26, 21.822], [7.447, 9.704, 20.468], [3.494, 8.061, 20.114], [9.91, 4.506, 23.742], [2.139, 7.993, 23.941], [7.384, 4.511, 23.947], [2.135, 4.494, 23.936], [3.501, 6.286, 22.049], [9.869, 2.754, 25.698], [5.915, 8.001, 25.34], [3.252, 2.746, 24.227], [9.838, 6.287, 18.363], [2.118, 0.319, 12.325], [7.596, 2.764, 19.619], [1.34, 5.738, 15.622], [4.297, 8.532, 15.164], [0.589, 1.041, 17.456], [10.176, 7.236, 15.1], [2.96, 8.265, 12.388], [5.504, 8.875, 12.533], [4.882, 5.944, 17.971], [0.773, 9.738, 21.941], [8.606, 5.359, 14.141], [0.115, 3.667, 14.082], [1.935, 8.164, 17.478], [3.388, 6.004, 14.168], [6.254, 7.989, 20.062], [4.35, 0.34, 13.995], [5.969, 2.764, 21.52], [7.669, 3.531, 15.871], [6.486, 7.967, 16.028], [4.566, 1.89, 17.655]]}, "run_times": ["melt and quench of 2 cells with the learned potential PET-MAD, 64 runs (165 atoms): 3,746 to 5,618 s each on 4 vCPUs (AMD EPYC).", "r²SCAN relaxation, 124 runs (165 atoms): 135 to 843 s each on 16 vCPUs (AMD EPYC, Intel Xeon).", "HSE06 single point, 4 runs (165 atoms): 507 to 550 s each on 16 vCPUs (AMD EPYC)."]}